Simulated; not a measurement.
{"formula": "Se2Br", "space_group": "C2/m", "property": "band gap", "method": {"name": "HSE06, without phonons or spin–orbit coupling, but for the values that name the coupling", "program": "dft", "known_error": "In our tests on 150 semiconductors to which it gave 1 to 4 eV, HSE06 missed the measured gap by 0.3 eV on average, and was up to about 1 eV too narrow in ionic ones."}, "notes": ["HSE06's band edges were sought on its k-mesh, at points where the ground state's bands lie at or near their edges, and where its own levels pointed to a narrower gap. So a place that symmetry doesn't fix is usually taken from those bands, and is only rough.", "Coordinates of k are in the reciprocal axes of the conventional cell."], "caution": "The crystal's structure or ground state is in some doubt; see the notes after the results.", "structure": {"cell": {"a": 13.12, "b": 3.648, "c": 7.642, "beta": 114.25}, "sites": [["Se", "4i", 0.0464, 0, 0.1745], ["Se", "4i", 0.4324, 0, 0.2376], ["Br", "4i", 0.1886, 0, 0.6608]], "relaxed_in": "r²SCAN+rVV10", "starting_structure": "a calculated one from the Alexandria database"}, "values": {"band_gap_eV": 1.28, "gap_type": "indirect", "valence_top_at": "zone-boundary point k = (0, 0, 0.5)", "conduction_bottom_at": "near k = (1.03, 0, −0.32)", "least_direct_gap_eV": 1.67, "least_direct_gap_at": "near k = (0.48, 0, −0.53)", "band_gap_with_spin_orbit_eV": 1.26}, "ground_state": {"method": "r²SCAN+rVV10", "program": "dft", "energy_above_hull_meV_per_atom": 23, "band_gap_eV": 0.74, "magnetic_order": "none"}, "notes_on_the_results": {"notes": ["The gap with spin–orbit coupling is HSE06's, less the 0.02 eV that the coupling takes from the gap in r²SCAN on this structure.", "The remaining notes are on the crystal's structure and ground state.", "Another structure of this formula, one built by analogy with a form of Te₂Br, in space group Pnma, lies 6 meV per atom below the crystal."]}, "run_times": {"this_property": ["HSE06 single point with band energies (6 atoms, 108 k-points, bands at 6 k-points): 25 s on 16 vCPUs (Intel Xeon).", "r²SCAN single point, 2 runs (6 atoms): 4 s (60 k-points) and 21 s (225 k-points) on 4 vCPUs.", "r²SCAN single point with band energies (6 atoms, 144 k-points, bands at 227 k-points): 10 s on 16 vCPUs (Intel Xeon).", "r²SCAN single point with band energies (6 atoms, 144 k-points, bands at 48 k-points): 14 s on 4 vCPUs (Intel Xeon).", "r²SCAN+SOC single point with band energies (6 atoms, 96 k-points, with a search for the band edges over many further k-points): 8 s on 16 vCPUs (AMD EPYC).", "Together these used 14 vCPU-minutes.", "Of these, the runs added for a study of the band edges with spin–orbit coupling (methods run: r²SCAN, r²SCAN+SOC) used 7.4 vCPU-minutes.", "A calculation may also rest on runs that weren't added for it."]}}